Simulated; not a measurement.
{"formula": "Cd3ZnTe4", "space_group": "P-43m", "property": "barrier to an ion's migration", "of": {"ion": "Te", "charge": -2, "mechanism": "vacancy", "path": "the easiest"}, "method": {"name": "r²SCAN+rVV10 in a supercell, on paths from nudged elastic bands in the learned potential PET-MAD", "program": "The DFT code, with UPET 0.3.1 and ASE 3.30 for the paths", "known_error": "For doubly charged ions in crystals without moments we have compared only four barriers with measurements, which plain r²SCAN missed by 0.1 to 0.3 eV, three of them too low."}, "notes": ["The values leave out spin–orbit coupling.", "The remaining notes are on the crystal's structure and ground state.", "The gap in r²SCAN+rVV10 is typically 20 to 30% too narrow, by our tests.", "With spin–orbit coupling a gap in r²SCAN+rVV10 is usually too narrow, so it needn't be nearer the real one than the gap without."], "values": {"barrier_eV": null}, "structure": {"cell": {"a": 6.406}, "sites": [["Cd", "3c", 0, 0.5, 0.5], ["Zn", "1a", 0, 0, 0], ["Te", "4e", 0.2393, 0.2393, 0.2393]], "relaxed_in": "r²SCAN+rVV10", "starting_structure": "an ordered model of a disordered alloy, made by putting other elements into a structure from the Materials Project or the Crystallography Open Database and relaxing it with the learned potential PET-OMat"}, "ground_state": {"method": "r²SCAN+rVV10", "program": "dft", "energy_above_hull_meV_per_atom": 8, "magnetic_order": "none"}, "notes_on_the_results": {"notes": ["No barrier is given, since with the charge of Te as a simple ion, the vacancy's supercell has no gap left, so either that isn't its charge or the supercell is too small.", "The search ran in the learned potential PET-MAD, in a supercell of 64 atoms that repeats every 12.8 Å, with the crystal's lattice held. The vacancy is made by removing Te²⁻, against a uniform background charge.", "Energies are counted from the vacancy's lowest form, and the potential's values, in the same supercell, are in brackets. Those come from structures that the potential relaxed and DFT didn't. The hops calculated in r²SCAN+rVV10 are one of 4.72 Å along ⟨110⟩, with its saddle at −0.70 eV (1.74); one of 4.34 Å along ⟨110⟩, at −0.44 eV (1.80).", "DFT's steps broke off before they had settled the saddle at −0.70 eV, so that energy is only the last step's, and is no result. For the saddle at −0.44 eV, DFT's energy is that of a structure which the potential relaxed and DFT didn't. The potential's own energies, on structures that it relaxed and DFT didn't, give 1.80 eV in this supercell. DFT has no energy for the saddle that limits the path, and each figure that it has comes from a run that broke down, so it is no result.", "In the supercell the potential has 1.80 eV for the saddle that limits its own easiest path, and on the same structures, with no atom moved, a second potential, PET-OMat, has 1.97 eV."]}, "run_times": {"this_property": ["The learned potential PET-MAD, relaxations and nudged elastic bands for a vacancy's hops (63 atoms, at least 4 paths, minima and saddles relaxed again with 255 atoms): 7.8 min on 16 vCPUs (AMD EPYC).", "The learned potential PET-MAD, finite-difference Hessian to precondition DFT's steps, 3 runs (63 atoms): 68 to 70 s each on 4 vCPUs (AMD EPYC), summing to 3.5 min.", "r²SCAN+rVV10 single point, 14 runs (63 atoms, 1 k-point, charged cell): 15 to 24 s each on 16 vCPUs (AMD EPYC), summing to 4.7 min.", "Together these used 3.6 vCPU-hours."]}}